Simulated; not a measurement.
{"formula": "Cs2Li3I5", "space_group": "C2/m", "property": "surface energy and band edges", "of": {"face": "(0 0 1)", "termination": "half a plane of Li, with I at 0.58 Å beneath it as cut"}, "method": {"name": "r²SCAN+rVV10 on a slab, with HSE06 for the band edges that are marked so", "program": "dft", "known_error": "In our tests on ten faces, ionisation energies were on average 0.4 eV off in HSE06 and 0.8 in r²SCAN, and up to 1.1 and 1.7 too low (MgO), and seven faces' affinities 0.3 and 0.4 eV off on average, and up to 0.9 and 1.2; the surface energy is untested."}, "notes": ["The cut leaves half of one plane on each side, and a face that ends in a whole plane can have very different values.", "The cut breaks 7.7 Li–I (3.11 to 3.15 Å) and 5.2 Cs–I (3.82 Å) bonds per nm², for the two new faces together.", "The slab is bare and stoichiometric. A learned potential (PET-OMat) chose its cut and starting positions, from which r²SCAN+rVV10 relaxed it, with its middle held. A reconstruction may have been missed.", "The remaining notes are on the crystal's structure and ground state.", "The gap of a halide in r²SCAN+rVV10 is typically 25 to 35% too narrow, by our tests.", "With spin–orbit coupling a gap in r²SCAN+rVV10 is usually too narrow, so it needn't be nearer the real one than the gap without."], "caution": "Some of these results are doubtful; see the notes after them.", "values": {"surface_energy_J_per_m2": 0.2, "ionisation_energy_eV": 6.4, "electron_affinity_eV": 1.85, "ionisation_energy_hse06_eV": 6.75, "electron_affinity_hse06_eV": 1.79, "gap_at_face_eV": 4.55, "tensile_surface_stress_averaged_over_directions_N_per_m": -0.1, "outer_atoms_move_out_from_slab_middle_A": {"Li": -0.57}}, "structure": {"cell": {"a": 16.652, "b": 4.653, "c": 10.834, "beta": 115.58}, "sites": [["Cs", "4i", 0.1841, 0, 0.7256], ["Li", "2a", 0, 0, 0], ["Li", "4i", 0.4489, 0, 0.7071], ["I", "2d", 0, 0.5, 0.5], ["I", "4i", 0.1418, 0, 0.3079], ["I", "4i", 0.3972, 0, 0.0588]], "relaxed_in": "r²SCAN+rVV10", "starting_structure": "a calculated one from the Materials Project", "slab": {"atoms": 60, "thickness_A": 29.3, "surface_cell": {"a": 8.64, "b": 9.31, "gamma": 74.4}}}, "ground_state": {"method": "r²SCAN+rVV10", "program": "dft", "energy_above_hull_meV_per_atom": 0, "magnetic_order": "none"}, "notes_on_the_results": {"notes": ["Relaxing moves Li atoms by up to 1.1 Å, so the values are of a face that has rearranged, and may no longer end as it was cut.", "The values leave out spin–orbit coupling, which takes the crystal's gap from 4.55 to 4.29 eV, and can move both band edges.", "Another cut of this face gives 0.24 J/m²."]}, "run_times": {"this_property": ["The learned potential PET-OMat, first guess at the structure, which DFT may not use (10 atoms): 8 s on 4 vCPUs (AMD EPYC).", "The learned potential PET-OMat, screening and relaxations of candidate slabs, 3 runs (at most 128 atoms): from 38 s (1 face) to 6.4 min (15 faces) on 16 vCPUs, summing to 8.0 min.", "r²SCAN+rVV10 relaxation in a fixed cell, 8 runs (4 k-points, cell with vacuum): from 15 s (30 atoms, 5 steps) to 2.9 min (80 atoms, 5 steps) on 16 vCPUs, summing to 8.7 min.", "r²SCAN+rVV10 single point, 13 runs: from 7 s (30 atoms, 4 k-points, cell with vacuum) to 91 s (80 atoms, 4 k-points, cell with vacuum) on 16 vCPUs, summing to 7.5 min.", "r²SCAN+rVV10 single point, 2 runs (10 atoms): 15 s (28 k-points) and 28 s (44 k-points) on 4 vCPUs (Intel Xeon).", "r²SCAN+rVV10 single point with band energies, 4 runs (cell with vacuum): from 61 s (60 atoms, 9 k-points, bands at 17 k-points) to 4.2 min (80 atoms, 4 k-points, bands at 14 k-points) on 16 vCPUs, summing to 9.1 min.", "r²SCAN+rVV10 single point with band energies, 2 runs (10 atoms, bands at 1 k-point): 7 s (16 k-points) and 10 s (24 k-points) on 4 vCPUs (Intel Xeon).", "HSE06 single point (10 atoms, 16 k-points): 10 s on 16 vCPUs (AMD EPYC).", "HSE06 single point, 4 runs (cell with vacuum): from 2.6 min to 3.4 min (both of those: 40 atoms, 4 k-points) on 16 vCPUs (Intel Xeon), summing to 12 min.", "Together these used 12 vCPU-hours.", "These runs were for 4 cuts of its faces together."]}}